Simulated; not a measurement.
{"formula": "ScZn3P3", "space_group": "P6_3/mmc", "property": "spin–orbit splittings at the band edges", "method": {"name": "r²SCAN with spin–orbit coupling", "program": "dft", "known_error": "In our tests on 11 semiconductors with no atom heavier than tellurium, r²SCAN's split-off energies were typically 5% under the measured ones (in Carrier and Wei, arXiv:cond-mat/0403409), while its gaps are usually too narrow, and its spin splittings have had only one test against measurement (Sakano et al., arXiv:1205.3005)."}, "notes": ["The bands, and so the gap, were made self-consistent with spin–orbit coupling, with no atom moved.", "The crystal has an inversion, which with time reversal keeps every level twofold, so no band's spins are split."], "caution": "The crystal's structure or ground state is in some doubt; see the notes after the results.", "values": {"r²SCAN_gap_without_the_coupling_eV": 0.32, "r²SCAN_gap_with_the_coupling_eV": 0.3, "valence_top_at": "Γ", "conduction_bottom_at": "M", "valence_spin_splitting_meV": 0, "valence_spin_splitting_coefficient_α_eV_Å": 0, "conduction_spin_splitting_meV": 0, "conduction_spin_splitting_coefficient_α_eV_Å": 0}, "structure": {"cell": {"a": 3.906, "c": 19.37}, "sites": [["Sc", "2a", 0, 0, 0], ["Zn", "2c", "1/3", "2/3", 0.25], ["Zn", "4f", "1/3", "2/3", 0.6263], ["P", "2d", "1/3", "2/3", 0.75], ["P", "4f", "1/3", "2/3", 0.079]], "relaxed_in": "r²SCAN", "starting_structure": "a guess, made by putting other elements into another crystal's structure, and relaxing or resizing it with learned potentials"}, "ground_state": {"method": "r²SCAN", "program": "dft", "energy_above_hull_meV_per_atom": 16, "magnetic_order": "none"}, "notes_on_the_results": {"notes": ["Without the coupling, neither edge is a threefold level that lies clear of the other bands, so no split-off energy is given.", "The remaining notes are on the crystal's structure and ground state.", "In r²SCAN, a gap as narrow as this crystal's is often half the real one, or less."]}, "run_times": {"this_property": ["r²SCAN+SOC single point with band energies (14 atoms, 98 k-points, with a search for the band edges over many further k-points): 10 s on 16 vCPUs (AMD EPYC)."]}}